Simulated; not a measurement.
{"formula": "LiScO2", "space_group": "I4_1/amd", "property": "point defect", "of": {"defect": "interstitial H"}, "method": {"name": "r²SCAN supercell at one k-point, searched from several starting structures in PBEsol, corrected for its size, and set against HSE06's band edges", "program": "VASP 6.6.1, with our DFT code for the band edges and the permittivity, and pydefect 0.10.1 for the correction", "known_error": "Hydrogen's levels were 0.07 eV from measured ones on average in eight semiconductors, though in wide gaps it came out deep where a shallow state is also seen; formation energies were 0.5 eV off for Schottky and Frenkel pairs, nearly all in halides, and a like calculation of neutral oxygen vacancies was 0.8 eV off."}, "notes": ["Charges from +1 to −1 were calculated, in a supercell of 96 atoms whose images lie 10.0 Å apart. There, at one mean-value k-point, away from Γ, VASP relaxed ten defect structures with PBEsol, and then, with r²SCAN, the best at each charge that the defect held. A relaxation stops, often at its first step in the second functional, once it is predicted to gain under 4 meV more in the first or 8 meV in the second, and that gain is counted. One that runs out of steps may have up to 50 meV left. The size correction (after Kumagai and Oba) uses a static permittivity of 17 to 35 by axis.", "Only its likeliest places were calculated, so a lower one may have been missed. Only the nearest neighbours are listed, so longer bonds may be left out. HSE06 often makes so wide a gap too narrow, by a few tenths of an eV or, in the widest, by over 2 eV, so levels may lie further from one edge or both than is given, and one just inside the true gap may be missed. The edges' error also passes into the formation energies of charged states, and of those with a shallow or localised carrier.", "The remaining notes are on the crystal's structure and ground state.", "The gap in r²SCAN is typically 20 to 30% too narrow, by our tests."], "caution": "Some of these results are doubtful; see the notes after them.", "values": {"host_band_gap_eV": 5.75, "stable_charges": [1, -1], "transition_levels": [{"charges": "+1/-1", "above_valence_band_eV": 4.31, "below_conduction_band_eV": 1.44}], "formation_energy_with_fermi_level_at_valence_band_top_eV": {"+1": -1.7, "-1": 6.93}, "formation_energy_with_fermi_level_in_mid_gap_eV": 1.18, "growth_for_these_energies": {"favours_the_defect": "most", "chemical_potentials_from_elements_at_0_K_eV": {"H": -0.71}, "in_equilibrium_with": ["H₂ gas at 1000 K and 1 bar"]}}, "structure": {"origin_choice": 2, "cell": {"a": 4.18, "c": 9.277}, "sites": [["Li", "4a", 0, 0.75, 0.125], ["Sc", "4b", 0, 0.25, 0.375], ["O", "8e", 0, 0.25, 0.1461]], "relaxed_in": "r²SCAN", "starting_structure": "a calculated one from the Materials Project"}, "ground_state": {"method": "r²SCAN", "program": "our DFT code", "energy_above_hull_meV_per_atom": 0, "magnetic_order": "none"}, "notes_on_the_results": {"notes": ["Aligned by the mean electrostatic potential, HSE06's valence-band top lies 0.72 eV below r²SCAN's, and its conduction-band bottom 0.49 eV above r²SCAN's, whose gap is 4.55 eV with the supercell's settings. Unless it is said below, a deep level stays put while those edges move, so its depth changes by that edge's shift.", "The level (+1/−1) takes more than one electron at once (negative U), and there the charge 0 lies 1.07 eV higher with its electron self-trapped (and its self-interaction taken out).", "At a charge of +1, it has 1 O at 0.98 Å. At a charge of −1, it has 2 Li at 1.84 Å, 2 Sc at 1.89 Å and 4 O at 2.16 to 2.21 Å.", "These further numbers aren't settled. The distortion that traps the electron costs 0.92 eV, so that its light would peak at 4.46 eV.", "With the Fermi level at the valence-band top, the formation energy is 3.68 eV at a charge of 0. By these runs that charge is never stable.", "H₂ is taken as no richer than at 1000 K and 1 bar, and all else is at 0 K. Steam and hydrogen's other gaseous compounds are counted only as solids at 0 K, so in a crystal that hydrogen reduces easily the true formation energy is higher. With the Fermi level less than 1.70 eV above the valence-band top its energy is below zero, so it would form until it had pushed the Fermi level back.", "The remaining notes are on the crystal's structure and ground state.", "Learned potentials relaxed some other structures of this formula and put them higher, and DFT didn't calculate them, so one may still be lower."]}, "run_times": {"this_property": ["Our DFT code, r²SCAN single point (8 atoms, 128 k-points): 4 s on 4 vCPUs (Intel Xeon 6975P-C).", "Our DFT code, HSE06 single point with band energies (8 atoms, 75 k-points, bands at 2 k-points): 14 s on 16 vCPUs (Intel Xeon).", "Our DFT code, r²SCAN single point with band energies (8 atoms, 245 k-points, bands at 4 k-points): 10 s on 4 vCPUs (Intel Xeon).", "Our DFT code, r²SCAN DFPT Γ-point phonons, permittivity and Born charges with their ground state (8 atoms, 128 k-points, further k-points of its own for the field's response): 22 s on 4 vCPUs (AMD EPYC).", "pydefect, finite-size charge corrections, 13 runs: 3 to 5 s each on 4 vCPUs (AMD EPYC), summing to 44 s.", "Its runs, timed or not, include those on the perfect crystal, and any on an element, but not those behind its hull of competing phases."]}}